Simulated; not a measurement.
{"formula": "Zr3TaNi2", "space_group": "Fmm2", "property": "orbital make-up of the electronic states", "method": {"name": "r²SCAN, with Löwdin's projections of the states", "program": "our DFT code", "known_error": "In our tests on 61 crystals, our DFT code and VASP agreed within 0.05 eV on a centre and 1 point on a share nine times in ten, but another choice of orbitals often changes a share by 10 to 60% of itself, and typically moves a centre by 0.1 eV, or by 0.3 for an early metal's d and 0.7 for a metal's p."}, "notes": ["Our DFT code projects the states on free atoms' orbitals, made orthogonal by Löwdin's method, and our own script averages over energy, so counts and shares are approximate.", "A shell's centre is the mean energy of the middle 80% of its filled states, over all its element's atoms, and its marks are the means around their 10% and 90% points. Its count includes its share of the bonds, so a formally empty shell has one too.", "Energies are from the Fermi level, and states are counted down to −12 eV, or −17 for Zr 4d and Ta 5d. A shell may have gaps between its marks, so its centre is a mean and needn't be a level. Weight in a distant band can pull a mark far out, and the centre too.", "Densities of states are of both spins, and are converged to about 5%, except beside narrow peaks and in dips. Those at the Fermi level are averaged over about 0.1 eV, so beside a steep edge they take in its tail.", "The rest of the states lies in shells that aren't named, such as most elements' outer s, or in no orbital, as between the atoms. Most metals' empty p shells aren't projected on, so their neighbours' counts and shares take in part of that weight.", "These states are calculated without spin–orbit coupling, which would split Ta 5d."], "values": {"filled_shells": {"Zr 4d": {"electrons_per_atom": 3.2, "centre_eV": -1.77, "lower_mark_eV": -3.9, "upper_mark_eV": -0.3}, "Ta 5d": {"electrons_per_atom": 4.0, "centre_eV": -1.68, "lower_mark_eV": -3.6, "upper_mark_eV": -0.3}, "Ni 3d": {"electrons_per_atom": 8.8, "centre_eV": -2.49, "lower_mark_eV": -3.5, "upper_mark_eV": -1.3}}, "states_at_the_fermi_level_per_eV_per_atom": 0.81, "mean_states_per_eV_per_atom_in_ranges_from_the_fermi_level": {"−1.5 to 0 eV": 1.1, "−0.3 to 0 eV": 0.95, "0 to 0.3 eV": 0.86, "0 to 1.5 eV": 0.94}, "shares_at_the_fermi_level_percent": {"Zr 4d": 52, "Ta 5d": 21, "Ni 3d": 12, "the rest": 16}, "states_at_the_fermi_level_per_eV_per_atom_of_its_element": {"Zr 4d": 0.83, "Ta 5d": 1.0, "Ni 3d": 0.29}}, "structure": {"cell": {"a": 5.124, "b": 8.957, "c": 9.116}, "sites": [["Zr", "4a", 0, 0, 0], ["Zr", "8c", 0, 0.1614, 0.3381], ["Ta", "4a", 0, 0, 0.6764], ["Ni", "8b", 0.25, 0.25, 0.091]], "relaxed_in": "r²SCAN", "starting_structure": "a calculated one from the Open Quantum Materials Database"}, "ground_state": {"method": "r²SCAN", "program": "our DFT code", "energy_above_hull_meV_per_atom": 50, "magnetic_order": "none"}, "notes_on_the_results": {"notes": ["Within 1.5 eV of the Fermi level the density of states, per eV and atom and averaged over about 0.1 eV, is highest (1.53) at −0.70 eV. It stays above half of that from −1.23 to +1.33 eV. Within 1.5 eV of the Fermi level it is lowest (0.63) at −1.30 eV."]}, "run_times": {"this_property": ["Our DFT code, r²SCAN single point with density of states (6 atoms, 9×9×9 k-mesh, 17×17×17 k-mesh for the density of states): 73 s on 16 vCPUs (Intel Xeon)."]}}